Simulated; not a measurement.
{"formula": "C6H4CdN6O8Pb2", "space_group": "C2/c", "property": "Bader charges", "method": {"name": "r²SCAN+rVV10, with Bader's analysis of the density", "program": "our DFT code", "known_error": "In our tests on over 100 crystals, our DFT code's and VASP's mean charges of an element differed by 0.01 e in the median, and by about 0.3 e at most, in perchlorates, where our DFT code's match a calculation with all the electrons."}, "notes": ["Sites are numbered by element in the order of the structure's list, and are given only where an element's atoms differ by 0.05 e or more.", "A Bader charge is not an oxidation state: in a salt it's usually smaller, and in an alloy it also counts how the atoms share the space.", "Our own script averages the atoms' charges, and gives any maximum of the density on a bond between two like atoms of a non-metal or metalloid to those atoms.", "The values leave out spin–orbit coupling.", "The remaining notes are on the crystal's structure and ground state.", "The gap in r²SCAN+rVV10 is typically 20 to 30% too narrow, by our tests.", "With spin–orbit coupling a gap in r²SCAN+rVV10 is usually too narrow, so it needn't be nearer the real one than the gap without."], "caution": "The crystal's structure or ground state is in some doubt; see the notes after the results.", "values": {"mean_charges_e": {"Pb": 1.47, "Cd": 1.34, "C": 1.93, "O": -1.27, "N": -1.33, "H": 0.58}, "charges_of_unlike_sites_e": {"C1": 1.96, "C2": 1.95, "C3": 1.88, "H1": 0.62, "H2": 0.53}, "mean_basin_volumes_Å3": {"Pb": 23.0, "Cd": 15.2, "C": 3.9, "O": 14.7, "N": 12.8, "H": 2.0}}, "structure": {"cell": {"a": 15.945, "b": 6.865, "c": 11.97, "beta": 118.97}, "sites": [["Pb", "8f", 0.056, 0.2108, 0.1096], ["Cd", "4e", 0, 0.7608, 0.25], ["C", "8f", 0.1517, 0.4829, 0.9538], ["C", "8f", 0.1781, 0.0166, 0.459], ["C", "8f", 0.228, 0.3699, 0.8421], ["O", "8f", 0.0413, 0.1363, 0.6056], ["O", "8f", 0.08, 0.4993, 0.9696], ["O", "8f", 0.1002, 0.0723, 0.367], ["O", "8f", 0.2247, 0.285, 0.7469], ["N", "8f", 0.1456, 0.3987, 0.8486], ["N", "8f", 0.1845, 0.0751, 0.0616], ["N", "8f", 0.2389, 0.4524, 0.5466], ["H", "8f", 0.1052, 0.1943, 0.6386], ["H", "8f", 0.242, 0.3925, 0.6274]], "relaxed_in": "r²SCAN+rVV10", "starting_structure": "a measured one from the Crystallography Open Database"}, "ground_state": {"method": "r²SCAN+rVV10", "program": "our DFT code", "energy_above_hull_meV_per_atom": 0, "magnetic_order": "none"}, "notes_on_the_results": {"notes": ["The remaining notes are on the crystal's structure and ground state.", "The ground state's band edges weren't searched for again with spin–orbit coupling, so its gap with that may be too wide."]}, "run_times": {"this_property": ["Our DFT code, r²SCAN+rVV10 single point with Bader charges (54 atoms, 72 k-points): 37 s on 16 vCPUs (AMD EPYC)."]}}